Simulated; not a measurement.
{"molecule": "PEt3", "what": "How triethylphosphine ionises, takes up an electron and breaks into ions, in the gas", "formula": "C6H15P", "ligands": {"Et": "ethyl"}, "about": "Each species is calculated as one molecule in vacuum, in its lowest form found. Molecules are chosen to fill series, and some have never been made.", "series": ["The ions of MEt3, in the gas", "The ions of PX3, in the gas", "The ions of PH₃₋ₙEtₙ, in the gas", "The ions of PEtₙ, in the gas", "Ions by the loss of Et from MEt3, in the gas", "Ions by the loss of X from PX3, in the gas", "Ions by the loss of Et from PEtₙ, in the gas"], "method": {"program": "PySCF 2.15.1, with density fitting. Our own code converges most of its orbitals, by direct minimisation, moves the atoms, and does some of its sums in a faster order.", "structures": "Relaxed in ωB97X-D3(BJ) and def2-TZVP (def2-SVP on C and H past 12 atoms), with core potentials beyond Kr, and with diffuse s and p functions for an anion. Differences of its forces gave the harmonic vibrations. Hirshfeld's charges and spins rest on spherical, spin-restricted Hartree–Fock atoms in their ground configurations, with fractional fillings.", "search": "A neutral's shapes, conformers and spins were searched with the learned potential OrbMol-v2, and then with DFT. Each ion was relaxed in its likely spins, first in def2-SVP, from the neutral's structure, from forms that the potential proposed and, with up to 8 atoms, from stretched and bent ones. It's the lowest form that any start reached, even if its bonds changed. Other isomers weren't searched for, and may lie lower. For PEt2⁺, a low form with other bonds that the search had passed over was then tried in ωB97M-V. Whatever its spin, such a further form is given only if, with the shared terms, it's over 0.05 eV below the first in ωB97M-V, and below it in another functional too.", "energies": "Differences of single points on those structures, with all electrons and scalar relativity (X2C), in x2c-TZVPPall with diffuse s, p and d functions (on H, x2c-TZVPall with a diffuse s). Each electronic state is the lowest found in ωB97X-D3(BJ), and the other methods start from it. Open shells are unrestricted, and so is a singlet where that was found to lower it. The main method is ωB97M-V, whose VV10 term is added after convergence, and B2GP-PLYP is a double hybrid. Each species has the spin that is lowest in ωB97M-V, unless all three other functionals put another lower. PBE0, and r²SCAN more so, tend to spread a hole or an extra electron too widely, which makes such ions too stable. An anion counts only if it holds its electron, in ωB97M-V and at its own structure, since the energy of one that doesn't depends on the basis.", "CCSD(T)": "On BHandHLYP's determinant of the same state, in x2c-QZVPPall with diffuse s to f functions (on H, x2c-TZVPPall with diffuse s and p). The empty orbitals are cut to the natural ones with fillings over about 10⁻⁴, and MP2 adds the rest. The valence is correlated, with the outer core of groups 1 to 12 and the filled d shell of groups 13 and 14. It isn't extrapolated to a complete basis.", "shared_terms": "Every method's value includes the same spin–orbit shift, from two-component X2C with Boettger's screening, in a split-valence basis, with 30% exact and 70% non-collinear Slater exchange, whose spin part is scaled where a transition metal's spin would otherwise change. In tests that scaling itself lowered a state by up to 0.14 eV (2% of an ionisation energy), and which states had it isn't recorded. The shift can also miss much of a degenerate level's lowering, which matters most in small radicals of heavy metals. Adiabatic values and thresholds are for 0 K, with the same unscaled zero-point energies. Vertical ones have none. An affinity is positive where the anion lies below the neutral.", "neutrals_whose_search_was_refined_in_PBE0-D3(BJ)_in_dft": ["PEt3", "PEt2", "C2H5"]}, "checks_against_measurements": ["On 58 measured vertical ionisation energies of main-group molecules (all closed-shell, and mostly halides, hydrides and organics), ωB97M-V is off by a mean of 0.14 eV (1.3%), which passes the limit of 3% that was set beforehand, as do its trends. Its mean signed error is -0.7%, and its largest is 0.64 eV. Its differences between related molecules are 8% off, and 123 of the 123 that are clearly not zero have the right sign. The other methods' mean errors are PBE0-D3(BJ) 2.6% on 58, r²SCAN-D4 3.9% on 58, B2GP-PLYP-D3(BJ) 1.5% on 58, CCSD(T) 0.8% on 57.", "On 34 measured adiabatic ionisation energies of main-group molecules (mostly small hydrides, halides and alkyls, and none of Ga, In, Sn or Zn), ωB97M-V is off by a mean of 0.16 eV (1.6%), which passes the limit of 3% that was set beforehand, as do its trends. It had no case like this one, so this counts as unchecked.", "On 16 measured thresholds of dissociative ionisation (of halomethanes, three hydrides and three carbonyls), ωB97M-V is off by a mean of 0.25 eV (2.1%), which passes the limit of 3% that was set beforehand, as do its trends. It had no case like this one, so this counts as unchecked.", "Vertical affinities and the other thresholds have no check of their own."], "check_of_the_search": "120 of these molecules, of up to 25 atoms, were drawn at random and calculated again from other starts, with twice the search. Of 63 main-group ones, 59 kept their ionisation energies and adiabatic affinity within 0.05 eV (about 0.5% of an ionisation energy), and in 1 a value changed by over 0.2 eV or only one search found the ion. Of 57 with a transition metal, 54 kept their ionisation energies and adiabatic affinity within 0.05 eV (about 0.5% of an ionisation energy), and in none a value changed by over 0.2 eV or only one search found the ion.", "check_in_a_second_code": "Psi4 1.11 repeated ωB97M-V's single points for 56 small molecules drawn at random, from its own first guess and with no search for the electronic state. Of 99 adiabatic ionisation energies and affinities, 88 agree within 0.02 eV (about 0.2% of an ionisation energy, or 1% of an affinity), and 9 differ by over 0.1 eV. In 8 of those Psi4's total energies are the higher, as they would be if it stopped in a higher state. The median difference is 0.3 meV. ", "ionisation": {"vertical_ionisation_energy": {"eV": {"ωB97M-V": 8.26, "PBE0-D3(BJ)": 8.08, "r²SCAN-D4": 8.02, "B2GP-PLYP-D3(BJ)": 8.19, "CCSD(T)": 8.33}, "agreement": "They agree on its sign, and span 0.31 eV (4% of ωB97M-V's).", "of_which_eV": {"spin–orbit": 0.0}}, "adiabatic_ionisation_energy": {"eV": {"ωB97M-V": 7.53, "PBE0-D3(BJ)": 7.3, "r²SCAN-D4": 7.25, "B2GP-PLYP-D3(BJ)": 7.42, "CCSD(T)": 7.58}, "agreement": "They agree on its sign, and span 0.33 eV (4% of ωB97M-V's).", "of_which_eV": {"zero-point": 0.01, "spin–orbit": 0.0}}, "the_ion's_relaxation_from_the_neutral's_structure_in_ωB97M-V_eV": -0.74, "the_orbital_that_is_emptied_in_ωB97M-V": {"percent_on": {"P 3p": 65, "P 3s": 12, "H 1s": 11, "C 2p": 10}, "rms_radius_Å": 1.7, "without_that_electron_it_is_a": "doublet"}}, "attachment": {"notes": ["At the neutral's structure, PEt3⁻ isn't bound in these calculations, so no vertical affinity is given.", "No form of PEt3⁻ was found that holds its electron and lies less than 1 eV above PEt3, in ωB97X-D3(BJ) and without zero-point energy."]}, "breaking": {"a_threshold_is": "The least energy that an electron has to bring, for two parts at rest in their lowest forms. An ion can appear later than that, since no barrier or rate of breaking is calculated, and attachment happens only at the molecule's resonances, which aren't calculated either. A negative threshold means that the step gives out energy. To break a bond into neutrals or an ion pair, an electron usually has to excite the molecule first, which can take several eV more than the energy given. Only the breaks that are listed were calculated, and another, such as one within a ligand or the loss of H2 or HX, may need less.", "breaks": [{"parts": [{"species": "PEt2", "name": "diethylphosphorus", "spins": {"PEt2": "doublet", "PEt2⁺": "singlet", "PEt2⁻": "singlet"}, "in_ωB97M-V_eV": {"adiabatic ionisation energy": 7.28, "adiabatic electron affinity": 0.77}}, {"species": "C2H5", "name": "ethyl radical", "spins": {"C2H5": "doublet", "C2H5⁺": "singlet", "C2H5⁻": "singlet"}, "in_ωB97M-V_eV": {"adiabatic ionisation energy": 7.99, "adiabatic electron affinity": -0.24}}], "thresholds": [{"bond dissociation energy at 0 K": "PEt3 → PEt2 + C2H5", "eV": {"ωB97M-V": 3.03, "PBE0-D3(BJ)": 2.88, "r²SCAN-D4": 2.67, "B2GP-PLYP-D3(BJ)": 2.92, "CCSD(T)": 3.03}, "agreement": "They agree on its sign, and span 0.36 eV (12% of ωB97M-V's).", "of_which_eV": {"zero-point": -0.24, "spin–orbit": 0.0}}, {"dissociative ionisation": "e⁻ + PEt3 → PEt2⁺ + C2H5 + 2 e⁻", "eV": {"ωB97M-V": 10.31, "PBE0-D3(BJ)": 10.26, "r²SCAN-D4": 10.13, "B2GP-PLYP-D3(BJ)": 10.36, "CCSD(T)": 10.49}, "agreement": "They agree on its sign, and span 0.36 eV (3% of ωB97M-V's).", "of_which_eV": {"zero-point": -0.24, "spin–orbit": 0.0}, "dissociation_energy_of_PEt3⁺_into_these_in_ωB97M-V_eV": 2.78}, {"dissociative ionisation": "e⁻ + PEt3 → PEt2 + C2H5⁺ + 2 e⁻", "eV": {"ωB97M-V": 11.03, "PBE0-D3(BJ)": 11.04, "r²SCAN-D4": 10.96, "B2GP-PLYP-D3(BJ)": 11.01, "CCSD(T)": 11.12}, "agreement": "They agree on its sign, and span 0.16 eV (1% of ωB97M-V's).", "of_which_eV": {"zero-point": -0.2, "spin–orbit": 0.0}, "dissociation_energy_of_PEt3⁺_into_these_in_ωB97M-V_eV": 3.5}, {"dissociative attachment": "e⁻ + PEt3 → PEt2⁻ + C2H5", "eV": {"ωB97M-V": 2.26, "PBE0-D3(BJ)": 2.23, "r²SCAN-D4": 2.03, "B2GP-PLYP-D3(BJ)": 2.23, "CCSD(T)": 2.21}, "agreement": "They agree on its sign, and span 0.23 eV (10% of ωB97M-V's).", "of_which_eV": {"zero-point": -0.27, "spin–orbit": 0.0}}, {"dissociative attachment": "e⁻ + PEt3 → PEt2 + C2H5⁻", "eV": {"ωB97M-V": 3.28, "PBE0-D3(BJ)": 3.27, "r²SCAN-D4": 3.11, "B2GP-PLYP-D3(BJ)": 3.26, "CCSD(T)": 3.25}, "agreement": "They agree on its sign, and span 0.17 eV (5% of ωB97M-V's).", "of_which_eV": {"zero-point": -0.28, "spin–orbit": 0.0}}, {"ion pair": "e⁻ + PEt3 → PEt2⁻ + C2H5⁺ + e⁻", "eV": {"ωB97M-V": 10.26, "PBE0-D3(BJ)": 10.39, "r²SCAN-D4": 10.31, "B2GP-PLYP-D3(BJ)": 10.32, "CCSD(T)": 10.3}, "agreement": "They agree on its sign, and span 0.13 eV (1% of ωB97M-V's).", "of_which_eV": {"zero-point": -0.24, "spin–orbit": 0.0}}]}], "notes": ["In ωB97M-V the lowest dissociative ionisation here is e⁻ + PEt3 → PEt2⁺ + C2H5 + 2 e⁻, at 10.31 eV. It's the lowest in the other methods too.", "In ωB97M-V the lowest dissociative attachment here is e⁻ + PEt3 → PEt2⁻ + C2H5, at 2.26 eV. It's the lowest in the other methods too."]}, "structures": [{"species": "PEt3", "spin": "singlet", "in_ωB97X-D3(BJ)": {"parts": [{"part": "P", "count": 1, "Hirshfeld_charge_e": 0.09}, {"part": "Et", "count": 3, "distances_Å": {"P–C": 1.847}, "Hirshfeld_charge_e": -0.03}], "angles_degrees": {"C–P–C": [100]}, "zero_point_energy_eV": 5.457, "atoms_Å": "P 0.000 0.000 0.000; C 1.641 -0.378 -2.262; C 1.178 -1.045 -0.965; H 0.800 -0.209 -2.954; H 2.381 -1.000 -2.790; H 2.103 0.601 -2.058; H 0.719 -2.028 -1.170; H 2.047 -1.229 -0.314; C 0.803 -1.170 2.436; C -0.336 -1.137 1.416; H 1.734 -1.559 1.994; H 0.554 -1.814 3.295; H 1.017 -0.160 2.821; H -1.257 -0.776 1.902; H -0.553 -2.150 1.035; C -2.750 0.462 -0.413; C -1.537 -0.270 -0.987; H -3.008 0.094 0.593; H -3.639 0.327 -1.050; H -2.555 1.543 -0.328; H -1.736 -1.352 -1.076; H -1.330 0.100 -2.005"}}, {"species": "PEt3⁺", "spin": "doublet", "⟨S²⟩_in_ωB97M-V": 0.75, "starts_relaxed": {"by the learned potential": 28, "by DFT": 3}, "in_ωB97X-D3(BJ)": {"parts": [{"part": "P", "count": 1, "Hirshfeld_charge_e": 0.45, "Hirshfeld_spin": 0.71}, {"part": "Et", "count": 3, "distances_Å": {"P–C": 1.798}, "Hirshfeld_charge_e": 0.18, "Hirshfeld_spin": 0.1}], "angles_degrees": {"C–P–C": [112, 113]}, "zero_point_energy_eV": 5.462, "atoms_Å": "P 0.000 0.000 0.000; C -1.414 -0.873 2.209; C -0.519 0.271 1.700; H -2.336 -0.965 1.615; H -0.890 -1.840 2.196; H -1.706 -0.665 3.249; H 0.394 0.375 2.307; H -1.039 1.241 1.732; C -2.318 1.194 -1.010; C -1.371 0.002 -1.166; H -3.102 1.142 -1.778; H -2.816 1.193 -0.029; H -1.790 2.151 -1.134; H -0.925 -0.040 -2.174; H -1.895 -0.961 -1.017; C 2.196 -1.534 0.804; C 1.041 -1.455 -0.198; H 2.803 -2.425 0.593; H 1.833 -1.617 1.839; H 2.855 -0.656 0.732; H 0.362 -2.325 -0.111; H 1.400 -1.444 -1.240"}}], "run_times": ["ωB97X-D3(BJ) relaxations of a neutral species, with its vibrations, and its single points in four functionals and with spin–orbit coupling, and its ions at that structure, its Hartree–Fock orbitals and its dipole in small fields, in PySCF (22 atoms): 538 s on 8 vCPUs (AMD EPYC).", "CCSD(T) in a quadruple-zeta basis, in PySCF, 3 runs (22 atoms): 630 to 6,537 s each on 16 vCPUs (AMD EPYC).", "search over the ions' shapes, conformers and spins, with the learned potential OrbMol-v2, 3 runs (7 to 22 atoms): 40 to 87 s each on 4 vCPUs (AMD EPYC).", "ωB97X-D3(BJ) relaxations of a cation, with its vibrations, and its single points in four functionals and with spin–orbit coupling, in PySCF (22 atoms): 1,019 s on 8 vCPUs (AMD EPYC).", "ωB97X-D3(BJ) relaxations of an anion, in PySCF (22 atoms): 142 s on 8 vCPUs (AMD EPYC).", "ωB97X-D3(BJ) relaxations of a neutral species, with its vibrations, and its single points in four functionals and with spin–orbit coupling, and its ions at that structure, its Hartree–Fock orbitals and its dipole in small fields, in PySCF, 2 runs (7 to 15 atoms): 108 to 625 s each on 4 vCPUs (AMD EPYC).", "CCSD(T) in a quadruple-zeta basis, in PySCF, 6 runs (15 atoms): 141 to 983 s each on 8 vCPUs (AMD EPYC, Intel Xeon).", "ωB97X-D3(BJ) relaxations of a cation, with its vibrations, and its single points in four functionals and with spin–orbit coupling, in PySCF, 2 runs (7 to 15 atoms): 83 to 498 s each on 4 vCPUs (AMD EPYC).", "ωB97X-D3(BJ) relaxations of an anion, with its vibrations, and its single points in four functionals and with spin–orbit coupling, in PySCF, 2 runs (7 to 15 atoms): 101 to 620 s each on 4 vCPUs (AMD EPYC, Intel Xeon).", "ωB97X-D3(BJ) relaxations of a cation, with a single point in ωB97M-V, in PySCF (15 atoms): 26 s on 4 vCPUs (AMD EPYC).", "CCSD(T) in a quadruple-zeta basis, in PySCF, 3 runs (7 atoms): 15 to 39 s each on 4 vCPUs (AMD EPYC)."]}